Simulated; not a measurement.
{"formula": "WMo3Se8", "space_group": "P-6m2", "property": "lattice thermal conductivity", "of": {"temperature_K": 600}, "method": {"name": "the phonons' Boltzmann equation with three-phonon, four-phonon and isotope scattering, and wave-like tunnelling between branches, on forces from r²SCAN+rVV10", "program": "The DFT code, phono3py 4.13 and FourPhonon 1.3, with our own scripts for the force constants", "known_error": "In our test of r²SCAN+rVV10 near 300 K on 14 crystals of layers or chains, and none of molecules, it was typically a factor of 1.4 from the measured value, and mostly too high."}, "notes": ["The conductivity is the ordered model's. Scattering by disorder is left out, so the disordered alloy's may be several times lower, above all where it mixes unlike masses.", "The conductivity is a mean over directions, for the perfect lattice as it is at 0 K, whether or not that survives to this temperature.", "The force constants were fitted to the forces in 90 randomly displaced supercells, with Born charges found by perturbation theory with r²SCAN.", "Across weak bonds the value is the least sure: in three layered crystals, other random supercells moved it by 11 to 24%, and the ratio of the best direction to the worst by up to 37%.", "The strongest bonds set the cubic forces' share, which says little of a loosely held atom.", "The carriers' medians are weighted by the heat that each mode carries, and that of the free path needn't be the product of the other two. These medians follow whichever modes still carry the heat, so more scattering can raise them.", "The carriers' speed along a direction is only its part that way, and the figures that name no direction are of the mean.", "Branches are counted from the lowest at each wavevector.", "The phonons' mesh has 675 wavevectors, and a listed mode's share of the heat is that of all its equivalent wavevectors together. The modes nearest Γ also stand for the longer waves that the mesh misses, so their shares, and those of the lowest frequencies, depend on the mesh.", "The grains' walls are taken to scatter every phonon.", "Wavevectors q are in the reciprocal axes of the conventional cell.", "The values leave out spin–orbit coupling."], "caution": "Some of these results are doubtful; see the notes after them.", "values": {"conductivity_W_per_m_K": 17, "conductivity_by_axis_W_per_m_K": {"a": 24, "b": 24, "c": 0.77}, "isotopically_pure_conductivity_W_per_m_K": 17, "conductivity_in_100_nm_grains_W_per_m_K": 9.7, "lattice_thermal_diffusivity_mm2_per_s": 8.5, "isochoric_heat_capacity_MJ_per_m3_K": 1.96, "heat_carriers": {"median_free_path_nm": 62, "median_speed_km_per_s": 2.7, "median_lifetime_ps": 17, "percent_of_heat_capacity_that_carries_half_the_heat": 3.6}, "heat_carriers_along_the_best_direction": {"median_speed_km_per_s": 2.4, "median_lifetime_ps": 17, "percent_of_heat_capacity_that_carries_half_the_heat": 2.1}, "heat_carriers_along_the_worst_direction": {"median_speed_km_per_s": 1.4, "median_lifetime_ps": 74, "percent_of_heat_capacity_that_carries_half_the_heat": 0.04}, "frequency_below_which_heat_is_carried_cm-1": {"50%": 69, "90%": 123}, "percent_of_heat_by_frequency_cm-1": {"0 to 40": 18, "40 to 60": 23, "60 to 80": 20, "80 to 100": 16, "100 to 120": 12, "120 to 140": 7, "over 140": 4}, "percent_of_heat_by_branch": {"1": 10, "2": 8, "3": 8, "4": 7, "5": 7, "6": 7, "7 to 36": 53}, "modes_that_carry_the_most_heat": [{"branch": 10, "at": "q = (1/15, 0, 1/3)", "equivalent_wavevectors": 12, "frequency_cm-1": 42, "speed_km_per_s": 4.8, "lifetime_ps": 64, "percent_of_heat": 3.2}, {"branch": 8, "at": "q = (1/15, 0, 1/3)", "equivalent_wavevectors": 12, "frequency_cm-1": 38, "speed_km_per_s": 3.6, "lifetime_ps": 46, "percent_of_heat": 2.3}, {"branch": 8, "at": "q = (1/15, 0, 0)", "equivalent_wavevectors": 6, "frequency_cm-1": 38, "speed_km_per_s": 4.4, "lifetime_ps": 54, "percent_of_heat": 2.2}, {"branch": 12, "at": "q = (1/15, 0, 1/3)", "equivalent_wavevectors": 12, "frequency_cm-1": 47, "speed_km_per_s": 4.3, "lifetime_ps": 39, "percent_of_heat": 1.9}, {"branch": 11, "at": "q = (1/15, 0, 1/3)", "equivalent_wavevectors": 12, "frequency_cm-1": 45, "speed_km_per_s": 4.0, "lifetime_ps": 36, "percent_of_heat": 1.6}, {"branch": 3, "at": "q = (1/15, 0, 1/3)", "equivalent_wavevectors": 12, "frequency_cm-1": 25, "speed_km_per_s": 2.9, "lifetime_ps": 57, "percent_of_heat": 1.6}, {"branch": 9, "at": "q = (2/15, 1/15, 1/3)", "equivalent_wavevectors": 24, "frequency_cm-1": 87, "speed_km_per_s": 3.2, "lifetime_ps": 26, "percent_of_heat": 1.5}, {"branch": 9, "at": "q = (2/15, 0, 1/3)", "equivalent_wavevectors": 12, "frequency_cm-1": 70, "speed_km_per_s": 3.9, "lifetime_ps": 38, "percent_of_heat": 1.4}], "heat_capacity_weighted_anharmonic_linewidth_percent_of_frequency": 0.61, "cubic_forces_at_classical_thermal_displacements_percent_of_harmonic": 17, "four_phonon_percent_of_heat_carrying_phonons_scattering": 4, "tunnelling_percent_of_conductivity": 0}, "structure": {"cell": {"a": 3.304, "c": 26.215}, "sites": [["W", "1a", 0, 0, 0], ["Mo", "1b", 0, 0, 0.5], ["Mo", "2h", "1/3", "2/3", 0.2502], ["Se", "2g", 0, 0, 0.187], ["Se", "2g", 0, 0, 0.3135], ["Se", "2h", "1/3", "2/3", 0.0635], ["Se", "2h", "1/3", "2/3", 0.4368]], "relaxed_in": "r²SCAN+rVV10", "starting_structure": "an ordered model of a disordered alloy, made by putting other elements into a structure from the Materials Project or the Crystallography Open Database and relaxing it with the learned potential PET-OMat"}, "ground_state": {"method": "r²SCAN+rVV10", "program": "dft", "energy_above_hull_meV_per_atom": 0, "magnetic_order": "none"}, "notes_on_the_results": {"notes": ["The conductivity would be 5% higher without four-phonon scattering, and 16% lower in the relaxation-time approximation.", "Our own correction for the longest sound waves, which phono3py's mesh samples poorly, gives 5% of the conductivity.", "In its harmonic spectrum, by frozen waves, a mode at Γ or on the zone's boundary is too soft, beside the calculation's noise, to be sure of its frequency or that it's real.", "The remaining notes are on the crystal's structure and ground state.", "At its size, the gap in r²SCAN+rVV10 is typically 20 to 40% too narrow, by our tests, and can be under half the real one."]}, "run_times": {"this_property": ["Drawing of randomly displaced supercells: 1 s on 4 vCPUs (Intel Xeon).", "r²SCAN+rVV10 single point, 94 runs: from 10 s (36 atoms, 9 k-points) to 35 s (60 atoms, 10 k-points) on 16 vCPUs (AMD EPYC), summing to 33 min.", "r²SCAN DFPT permittivity and Born charges with their ground state (12 atoms, 200 k-points, 200-point k-mesh for the density and further k-points of its own for the field's response): 38 s on 16 vCPUs (AMD EPYC).", "phono3py and FourPhonon, phonon Boltzmann transport with three-phonon scattering and randomly sampled four-phonon processes, after a fit of force constants to given forces (12 atoms, 675 three-phonon q-points): 2.9 min on 16 vCPUs (Intel Xeon).", "Together these used 9.7 vCPU-hours."]}}